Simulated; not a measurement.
{"film": "amorphous Ga–Zn oxide (Ga:Zn = 2:1)", "defect": "one added H", "method": "Plane-wave PAW DFT in VASP 6.6.1, with the potentials In_d, Ga_d_GW, Zn, O and H, at 450 eV, in a periodic amorphous cell of about 72 metal atoms, made self-consistent at the one k-point (¼, ¼, ¼). Each run begins with a rough one in PBEsol, which in a charged cell gives a BRMIX warning, as it starts from neutral atoms. Every run is a single point at a structure that r²SCAN relaxed in our DFT code, in a cell that a learned potential had quenched. A defect's structure is a minimum from a search about one site. It needn't be the lowest there, nor its charge the stable one. The cell has one defect for about 100 O, and a uniform background cancels any charge. Its O are matched to the perfect film's by the least movement, which also names any vacant site, and a distance from the defect is from the nearest of that site and its H. The O K edge is the absorption of X-rays by one O's 1s electron, in the dipole approximation, as the mean of three polarisations. The cell is made self-consistent, without spin, with a whole 1s electron or half of one taken from that O and from the cell, in the meta-GGA r²SCAN or LAK. With that density held, the empty levels are found at four special k-points. A line's energy is its level, plus the cost in total energy of the whole hole in the same functional, plus one constant for each method, which puts crystalline ZnO's highest peak at 537.6 eV, the median of seven published spectra, which span 1.1 eV. Lines are Gaussians, 1 eV wide at half height, and there are no vibrations or excitations of a second electron. Everything is for 528 to 548 eV. The edge is where the cross-section first reaches 0.25 Mb, the mean energy is weighted by it, and a peak is a maximum that stands out by 3% of the highest. An initial-state shift is the depth of r²SCAN's 1s level with no hole, less the mean in the perfect cell. For that, the levels of the half of the atoms that lie furthest from the defect are aligned with the perfect cell's. The O is the hydroxyl's, or at a vacancy the one within 4 Å whose level the vacancy changes most, up or down. It's compared with the O at the same site of the perfect film. A film's spectrum would be the mean over all its O. The initial-state shifts aren't corrected for the charged defect's periodic images or background. In, Ga and Zn count as bonded to O within 2.65, 2.35 and 2.5 Å, and to H within 2.45, 2.2 and 2.25, and H to O within 1.3.", "film's_making": "The film is modelled by 8 cubic, periodic and stoichiometric cells of 168 atoms, with no surface and no hydrogen of their own. A learned potential cooled each from a melt, at 10 K/ps from 1,900 to 700 K, at no pressure. r²SCAN relaxed the cells to zero pressure, though a cube keeps a shear stress of about 1 GPa, and aged them: it put a vacancy (neutral, and +2) or a proton at each O, or a hydride beside each metal atom, relaxed, undid that and relaxed again, and kept any form that was over 0.04 eV lower with no O–O or metal–metal bond. A wider search can still find lower ones. A sputtered or ALD film isn't made so, and its structure may differ.", "known_errors": "At three sites in r²SCAN with a whole hole, a 3×3×3 mesh in place of the four k-points changed the cross-section by 1% on average, and moved the edge and peaks by at most 0.1 eV, though a faint peak can come or go. No larger cell was tried, and no second code has repeated a spectrum.", "lab_check": "Six measured peaks of crystalline β-Ga₂O₃, In₂O₃ and Mg(OH)₂ were compared with our nearest ones. On the scale that we had fixed beforehand, from the highest peaks of ZnO and MgO, r²SCAN's with a whole hole were 1.0 eV off on average, or 30% of the peaks' spacing, which misses our bar of 15%. That matched different peaks of MgO, so after seeing the spectra we set the scale here on ZnO alone. On it the miss is 0.5 eV (15%) with a whole hole in either functional, which is no fresh test. Half a hole does as well on the oxides, but gives no separate first peak in the hydroxide. The heights weren't checked, and we found no measured spectrum of a film like these or of a defect.", "series": "O K edges: added H atoms in amorphous Ga–Zn oxide (Ga:Zn = 2:1)", "cell": {"name": "cell 1, site 114", "atoms_with_no_defect": "Ga48 Zn24 O96", "side_Å": 12.83, "film's_density_g/cm³": 5.08}, "charge": "+1", "hydrogen_is": "a hydroxyl", "atoms_within_4_Å_of_the_defect_or_described_below,_by_their_numbers_in_this_cell,_xyz_in_Å": "H 168: 0.00 0.00 0.00; O 108: 0.54 -0.58 0.56; O 112: -1.74 0.76 1.07; Zn 63: -0.79 -0.73 2.02; Ga 1: 1.67 0.72 1.63; O 92: 1.32 2.10 0.48; O 114: -0.85 -1.43 -1.92; O 150: -0.31 1.79 -2.03; Zn 60: 1.56 1.82 -1.45; Ga 45: -1.04 0.24 -2.77; Ga 32: 0.50 -2.61 -1.58; Ga 30: -3.10 0.11 0.03; O 91: 2.42 0.17 -1.95; O 81: 0.72 0.05 3.16; O 84: -2.71 0.57 -1.72; Ga 34: 3.09 -0.93 -0.68; O 74: 3.16 -0.29 1.02; O 134: 2.11 -2.53 -0.76; O 140: -3.22 -1.79 -0.25; O 86: -0.82 -3.61 -0.61; Ga 20: -2.21 -2.69 -1.52; Ga 9: -1.25 3.30 -1.53; Ga 22: -2.35 1.95 2.34; O 157: -1.07 3.72 0.32; O 158: -2.34 -1.50 2.74; Ga 18: 0.77 3.78 0.94; O 160: 0.56 -0.31 -3.94", "O": "atom 108", "is": "a hydroxyl's O", "neighbours_(and_how_many_O_each_metal_has)": "Zn at 1.98 Å (4 O), Ga at 2.03 Å (5 O); H at 0.968 Å", "from_the_defect_Å": 0.97, "in_the_perfect_film": "Ga at 1.79 Å (4 O), Zn at 1.90 Å (4 O), Ga at 1.96 Å (5 O)", "moved_from_there_Å": 0.31, "initial-state_shift_in_r²SCAN_eV": 0.11, "of_which_the_change_from_the_perfect_film_eV": 0.63, "absorption_in_the_perfect_film": {"cross-section_in_Mb_at_every_0.5_eV_from_528_eV": {"r²SCAN, whole hole": "0.00 0.00 0.00 0.00 0.00 0.00 0.02 0.06 0.14 0.31 0.52 0.84 1.04 0.94 0.81 0.72 0.60 0.58 0.70 0.78 0.74 0.76 0.83 0.84 0.77 0.63 0.50 0.43 0.38 0.37 0.45 0.58 0.62 0.59 0.57 0.55 0.47 0.37 0.33 0.33 0.32", "r²SCAN, half a hole": "0.00 0.00 0.00 0.00 0.00 0.01 0.03 0.07 0.15 0.24 0.39 0.66 0.90 0.98 0.93 0.77 0.62 0.63 0.77 0.81 0.78 0.80 0.88 1.04 1.07 0.90 0.73 0.58 0.46 0.43 0.53 0.66 0.71 0.71 0.74 0.71 0.56 0.46 0.43 0.40 0.38", "LAK, whole hole": "0.00 0.00 0.00 0.00 0.00 0.00 0.03 0.08 0.17 0.33 0.56 0.87 0.99 0.87 0.78 0.70 0.57 0.57 0.69 0.76 0.70 0.71 0.78 0.79 0.74 0.60 0.48 0.42 0.38 0.37 0.45 0.56 0.58 0.57 0.56 0.53 0.44 0.35 0.33 0.33 0.32"}, "peaks_in_eV_(and_Mb)": {"r²SCAN, whole hole": "534.0 (1.04), 537.5 (0.78), 539.2 (0.85), 543.9 (0.62)", "r²SCAN, half a hole": "534.5 (0.98), 537.4 (0.81), 539.8 (1.09), 545.1 (0.75)", "LAK, whole hole": "533.9 (0.99), 537.4 (0.76), 539.3 (0.80), 543.9 (0.59)"}, "edge_eV": {"r²SCAN, whole hole": 532.35, "r²SCAN, half a hole": 532.56, "LAK, whole hole": 532.27}, "mean_energy_eV": {"r²SCAN, whole hole": 539.21, "r²SCAN, half a hole": 539.66, "LAK, whole hole": 539.16}}, "absorption_with_the_defect": {"cross-section_in_Mb_at_every_0.5_eV_from_528_eV": {"r²SCAN, whole hole": "0.00 0.00 0.00 0.00 0.00 0.00 0.00 0.00 0.01 0.05 0.14 0.30 0.54 0.92 1.44 1.77 1.41 0.77 0.47 0.44 0.45 0.53 0.70 0.88 1.01 0.94 0.71 0.54 0.48 0.50 0.55 0.58 0.55 0.54 0.59 0.59 0.52 0.48 0.41 0.36 0.34", "r²SCAN, half a hole": "0.00 0.00 0.00 0.00 0.00 0.00 0.00 0.00 0.02 0.06 0.13 0.22 0.37 0.59 0.73 0.89 1.19 1.22 0.90 0.70 0.60 0.61 0.73 0.91 1.11 1.18 0.97 0.71 0.62 0.63 0.68 0.70 0.67 0.70 0.77 0.74 0.67 0.62 0.53 0.46 0.43", "LAK, whole hole": "0.00 0.00 0.00 0.00 0.00 0.00 0.00 0.00 0.02 0.06 0.15 0.32 0.59 0.99 1.51 1.73 1.28 0.70 0.43 0.41 0.42 0.50 0.66 0.81 0.95 0.92 0.74 0.56 0.48 0.49 0.53 0.54 0.54 0.55 0.58 0.57 0.50 0.47 0.42 0.36 0.34"}, "peaks_in_eV_(and_Mb)": {"r²SCAN, whole hole": "535.5 (1.77), 540.1 (1.02), 545.2 (0.60)", "r²SCAN, half a hole": "536.2 (1.27), 540.4 (1.19), 545.1 (0.77)", "LAK, whole hole": "535.4 (1.74), 540.2 (0.97), 545.1 (0.59)"}, "edge_eV": {"r²SCAN, whole hole": 533.38, "r²SCAN, half a hole": 533.62, "LAK, whole hole": 533.32}, "mean_energy_eV": {"r²SCAN, whole hole": 539.58, "r²SCAN, half a hole": 540.36, "LAK, whole hole": 539.54}}, "change_from_the_perfect_film_eV": {"edge": {"r²SCAN, whole hole": 1.02, "r²SCAN, half a hole": 1.06, "LAK, whole hole": 1.04}, "mean energy": {"r²SCAN, whole hole": 0.37, "r²SCAN, half a hole": 0.7, "LAK, whole hole": 0.39}}, "run_times": ["r²SCAN ground state, with core levels and field gradients, in VASP, 2 runs (168 to 169 atoms): 340 to 550 s each on 16 vCPUs (Intel Xeon).", "r²SCAN single point with a core hole, and its absorption at that density, in VASP, 2 runs (168 to 169 atoms): 2,783 to 2,821 s each on 16 vCPUs (AMD EPYC).", "r²SCAN single point with half a core hole, and its absorption at that density, in VASP, 2 runs (168 to 169 atoms): 2,683 to 3,125 s each on 16 vCPUs (AMD EPYC).", "LAK single point with a core hole, and its absorption at that density, in VASP, 2 runs (168 to 169 atoms): 2,021 to 2,915 s each on 16 vCPUs (AMD EPYC).", "LAK ground state, with core levels and field gradients, in VASP, 2 runs (168 to 169 atoms): 517 to 611 s each on 16 vCPUs (AMD EPYC, Intel Xeon)."]}